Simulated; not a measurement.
{"formula": "BaSr2TeO6", "space_group": "P2_1/c", "property": "orbital make-up of the electronic states", "method": {"name": "r²SCAN, with Löwdin's projections of the states", "program": "our DFT code", "known_error": "In our tests on 61 crystals, our DFT code and VASP agreed within 0.05 eV on a centre and 1 point on a share nine times in ten, but another choice of orbitals often changes a share by 10 to 60% of itself, and typically moves a centre by 0.1 eV, or by 0.3 for an early metal's d and 0.7 for a metal's p."}, "notes": ["Our DFT code projects the states on free atoms' orbitals, made orthogonal by Löwdin's method, and our own script averages over energy, so counts and shares are approximate.", "A shell's centre is the mean energy of the middle 80% of its filled states, over all its element's atoms, and its marks are the means around their 10% and 90% points. Its count includes its share of the bonds, so a formally empty shell has one too.", "What a shell has below the lowest energy that is counted, as in the 2s bands of N, O and F, is left out, so its count can be short.", "Energies are from the valence-band top, and states are counted down to −12 eV, or −17 for Ba 5p and Te 5s. A shell may have gaps between its marks, so its centre is a mean and needn't be a level. Weight in a distant band can pull a mark far out, and the centre too.", "The shares of the highest filled and the lowest empty state are means over any states that are degenerate with them. Those within 0.3 eV can differ, since a flatter band nearby can outweigh that state.", "The rest of the states lies in shells that aren't named, such as most elements' outer s, or in no orbital, as between the atoms. At the lowest empty state it is so large that the named shells are a poor description. Most metals' empty p shells aren't projected on, so their neighbours' counts and shares take in part of that weight.", "The empty d shells of Ba and Sr are projected on for the shares, and not for the counts.", "The d shells of Ba and Sr are wide enough to take in part of the neighbours' states, so their weight in the filled states can be too high.", "These states are calculated without spin–orbit coupling, which would split Ba 5p and Te 5p.", "The remaining notes are on the crystal's structure and ground state.", "The gap in r²SCAN is typically 20 to 30% too narrow, by our tests."], "structure": {"cell": {"a": 5.91, "b": 6.292, "c": 10.334, "beta": 124.14}, "sites": [["Ba", "2a", 0, 0, 0], ["Sr", "4e", 0.2232, 0.0438, 0.7365], ["Te", "2d", 0.5, 0, 0.5], ["O", "4e", 0.1942, 0.1632, 0.4657], ["O", "4e", 0.2591, 0.7477, 0.9115], ["O", "4e", 0.4085, 0.0814, 0.2945]], "relaxed_in": "r²SCAN", "starting_structure": "a calculated one from the Alexandria database"}, "values": {"filled_shells": {"Ba 5p": {"electrons_per_atom": 5.8, "centre_eV": -10.74, "lower_mark_eV": -11.0, "upper_mark_eV": -8.7}, "Te 5s": {"electrons_per_atom": 0.7, "centre_eV": -8.59, "lower_mark_eV": -11.2, "upper_mark_eV": -8.2}, "Te 5p": {"electrons_per_atom": 1.2, "centre_eV": -4.6, "lower_mark_eV": -4.9, "upper_mark_eV": -4.3}, "O 2p": {"electrons_per_atom": 5.2, "centre_eV": -1.77, "lower_mark_eV": -4.7, "upper_mark_eV": -0.4}}, "shares_within_0.3_eV_of_the_valence_band_top_percent": {"O 2p": 95, "Sr 4d": 2, "Ba 5d": 1, "the rest": 2}, "shares_within_0.3_eV_of_the_conduction_band_bottom_percent": {"O 2p": 29, "Te 5s": 24, "Ba 5d": 12, "Sr 4d": 9, "the rest": 27}, "shares_of_the_highest_filled_state_percent": {"O 2p": 97, "Sr 4d": 1, "the rest": 3}, "shares_of_the_lowest_empty_state_percent": {"O 2p": 23, "Te 5s": 14, "the rest": 62}}, "ground_state": {"method": "r²SCAN", "program": "our DFT code", "energy_above_hull_meV_per_atom": 78, "magnetic_order": "none"}, "notes_on_the_results": {"notes": ["The highest energy at which Ba 5p holds most of the states is −10.53 eV, and the next band begins 1.70 eV above that."]}, "run_times": {"this_property": ["Our DFT code, r²SCAN single point with density of states, 2 runs (20 atoms, 60 k-points, 630-point k-mesh for the density of states): 38 to 46 s each on 16 vCPUs (AMD EPYC).", "Of these, the runs added for the analysis of the shells (methods run: r²SCAN) used 12 vCPU-minutes.", "Of these, the runs added for the analysis of the band edges (methods run: r²SCAN) used 10 vCPU-minutes.", "A calculation may also rest on runs that weren't added for it."]}}